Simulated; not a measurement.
{"formula": "Ca3ZnCoO6", "space_group": "C2/c", "property": "phonon spectrum", "method": {"name": "harmonic phonons by finite displacements in r²SCAN+U", "program": "The DFT code for the forces and phonopy 4.13 for the interpolation, with our own scripts for the force constants and sums", "known_error": "In our tests of r²SCAN on magnetic insulators, mostly with a U, the highest optical frequency at Γ, without any longitudinal shift, was typically 1% from the measured one and at worst 35% (17 crystals), and the entropy, which lacks the spins' part, up to 22% too low (4)."}, "notes": ["The force constants are from frozen waves at 6 distinct wavevectors, on a superlattice that is at least 12 Å across.", "The LO–TO splitting is from Born charges and ε∞ found by perturbation theory with PBEsol+U, on the crystal as relaxed in PBEsol+U, with a U of 3.32 eV on Co, so the longitudinal modes and the highest frequency are less sure than the rest.", "The optical frequencies at Γ are without the shift of the longitudinal modes.", "The sums over the modes are given whether or not the crystal survives to each temperature, and leave out anharmonicity, thermal expansion and the spins' part.", "An instability between the calculated wavevectors could be missed, as could a weak one to a uniform strain.", "The Debye temperature is that of a Debye spectrum with the same mean frequency, and can lie far from the usual one, which rests on the sound waves.", "The dispersion's lines are in the reciprocal axes of the conventional cell, and run from Γ up to the wave that doubles the primitive cell. A point with * is interpolated, which is least sure for the lowest branches, and can make a real mode imaginary. At ζ = 0 the longitudinal modes have their shift for that direction.", "Wavevectors q are in the reciprocal axes of the conventional cell.", "The remaining notes are on the crystal's structure and ground state.", "The crystal's structure is within 0.1 Å of space group R-3c.", "In our tests on oxides, the gap in r²SCAN with a U missed measured ones by 0.5 eV on average, and was about as often too wide as too narrow.", "r²SCAN+U can choose the wrong magnetic order, or give one to a crystal that really has none.", "With a U, an order of the d orbitals can distort a crystal far more than it really does."], "caution": "Some of these results are doubtful; see the notes after them.", "values": {"has_imaginary_modes": false, "highest_frequency_cm-1": 651, "optical_frequencies_at_gamma_cm-1": [113, 114, 146, 154, 171, 173, 175, 177, 181, 185, 189, 195, 201, 204, 206, 209, 218, 222, 232, 237, 242, 242, 243, 244, 250, 258, 274, 276, 280, 284, 284, 286, 288, 303, 316, 325, 340, 395, 395, 403, 403, 410, 412, 433, 445, 446, 450, 453, 464, 486, 507, 507, 515, 523, 529, 543, 550, 552, 575, 576, 583, 630, 642], "highest_longitudinal_frequency_at_gamma_cm-1": 650, "frequencies_at_zone_boundary_cm-1": {"q = (1/2, 1/2, 0)": [90, 95, 109, 110, 140, 140, 151, 154, 160, 161, 175, 176, 186, 187, 192, 195, 202, 203, 211, 216, 220, 225, 227, 229, 236, 236, 248, 249, 250, 254, 280, 282, 283, 285, 304, 308, 331, 333, 353, 360, 365, 372, 410, 414, 421, 423, 435, 438, 449, 450, 452, 461, 482, 491, 516, 523, 529, 530, 552, 557, 566, 568, 633, 635, 640, 643], "q = (0, 0, 1/2)": [92, 92, 110, 110, 138, 138, 150, 150, 158, 158, 176, 176, 186, 186, 194, 194, 198, 198, 217, 217, 224, 224, 229, 229, 241, 241, 248, 248, 254, 254, 280, 280, 287, 287, 302, 302, 335, 335, 350, 350, 375, 375, 408, 408, 424, 424, 437, 437, 446, 446, 458, 458, 492, 492, 515, 515, 529, 529, 555, 555, 568, 568, 629, 629, 637, 637], "q = (1/2, 1/2, 1/2)": [93, 106, 114, 116, 120, 121, 134, 146, 156, 158, 168, 175, 187, 189, 196, 206, 212, 213, 214, 215, 218, 226, 231, 232, 247, 250, 254, 261, 263, 265, 282, 283, 288, 289, 293, 300, 304, 318, 330, 351, 380, 391, 399, 401, 413, 417, 437, 438, 444, 445, 449, 474, 476, 497, 510, 517, 528, 542, 553, 559, 571, 582, 631, 635, 643, 645], "q = (1, 0, 0)": [105, 105, 111, 117, 124, 124, 128, 147, 155, 157, 168, 182, 189, 194, 195, 209, 211, 212, 214, 214, 219, 224, 228, 232, 240, 242, 252, 258, 262, 269, 283, 286, 286, 287, 290, 297, 305, 322, 334, 347, 375, 391, 403, 404, 412, 414, 435, 438, 442, 446, 451, 468, 475, 496, 506, 514, 528, 548, 553, 555, 577, 585, 631, 639, 644, 649], "q = (1, 0, 1/2)": [121, 121, 126, 126, 139, 139, 149, 149, 152, 152, 167, 167, 189, 189, 195, 195, 213, 213, 216, 216, 218, 218, 235, 235, 238, 238, 248, 248, 262, 262, 266, 266, 284, 284, 300, 300, 335, 335, 355, 355, 374, 374, 402, 402, 416, 416, 433, 433, 438, 438, 457, 457, 482, 482, 489, 489, 511, 511, 604, 604, 612, 612, 618, 618, 638, 638]}, "dispersion_cm-1": {"(ζ, 0, 0)": {"ζ = 0": [0, 0, 0, 113, 114, 146, 154, 171, 175, 175, 177, 181, 185, 189, 195, 201, 204, 205, 209, 218, 222, 232, 237, 242, 242, 244, 247, 250, 258, 274, 276, 280, 284, 286, 286, 303, 316, 325, 340, 360, 395, 396, 403, 403, 410, 414, 433, 445, 446, 453, 459, 470, 486, 507, 507, 515, 523, 543, 550, 552, 569, 575, 583, 630, 642, 646], "ζ = 1/2*": [67, 78, 115, 116, 134, 141, 151, 157, 159, 162, 174, 175, 181, 186, 195, 199, 204, 207, 212, 215, 221, 223, 230, 235, 240, 242, 242, 252, 254, 262, 269, 283, 285, 286, 289, 310, 333, 339, 350, 359, 367, 370, 409, 415, 418, 425, 428, 437, 446, 452, 454, 461, 478, 504, 506, 528, 529, 533, 536, 551, 579, 589, 619, 638, 638, 645], "ζ = 1": [105, 105, 111, 117, 124, 124, 128, 147, 155, 157, 168, 182, 189, 194, 195, 209, 211, 212, 214, 214, 219, 224, 228, 232, 240, 242, 252, 258, 262, 269, 283, 286, 286, 287, 290, 297, 305, 322, 334, 347, 375, 391, 403, 404, 412, 414, 435, 438, 442, 446, 451, 468, 475, 496, 506, 514, 528, 548, 553, 555, 577, 585, 631, 639, 644, 649]}, "(0, ζ, 0)": {"ζ = 0": [0, 0, 0, 113, 114, 148, 154, 171, 173, 175, 178, 181, 185, 189, 195, 201, 204, 206, 209, 218, 222, 232, 237, 242, 243, 244, 250, 258, 262, 274, 276, 284, 284, 286, 288, 303, 316, 325, 340, 350, 395, 395, 403, 403, 412, 414, 433, 445, 446, 450, 464, 467, 486, 507, 507, 523, 529, 534, 550, 550, 552, 576, 576, 630, 642, 650], "ζ = 1/2*": [59, 70, 111, 113, 119, 147, 153, 156, 160, 165, 171, 172, 184, 190, 195, 198, 201, 208, 212, 221, 224, 227, 229, 233, 239, 243, 251, 255, 260, 270, 276, 281, 287, 291, 300, 307, 312, 324, 339, 343, 386, 392, 400, 406, 410, 422, 430, 441, 446, 449, 455, 465, 487, 495, 509, 513, 518, 546, 554, 556, 567, 575, 613, 631, 643, 651], "ζ = 1": [105, 105, 111, 117, 124, 124, 128, 147, 155, 157, 168, 182, 189, 194, 195, 209, 211, 212, 214, 214, 219, 224, 228, 232, 240, 242, 252, 258, 262, 269, 283, 286, 286, 287, 290, 297, 305, 322, 334, 347, 375, 391, 403, 404, 412, 414, 435, 438, 442, 446, 451, 468, 475, 496, 506, 514, 528, 548, 553, 555, 577, 585, 631, 639, 644, 649]}, "(0, 0, ζ)": {"ζ = 0": [0, 0, 0, 113, 114, 146, 156, 171, 173, 175, 177, 184, 185, 189, 195, 201, 204, 205, 209, 218, 222, 232, 237, 242, 242, 244, 250, 258, 258, 274, 277, 280, 284, 284, 286, 303, 316, 325, 338, 364, 395, 395, 403, 403, 410, 412, 433, 445, 446, 451, 453, 472, 486, 507, 507, 515, 528, 543, 550, 552, 559, 575, 583, 630, 639, 642], "ζ = 1/4*": [50, 61, 86, 111, 116, 145, 151, 165, 165, 173, 176, 177, 178, 191, 196, 196, 205, 209, 210, 220, 222, 226, 233, 236, 237, 243, 246, 249, 257, 271, 281, 282, 282, 285, 292, 301, 328, 332, 344, 354, 381, 387, 404, 410, 416, 419, 437, 439, 443, 448, 459, 466, 493, 502, 507, 512, 529, 538, 545, 556, 563, 578, 602, 632, 638, 642], "ζ = 1/2": [92, 92, 110, 110, 138, 138, 150, 150, 158, 158, 176, 176, 186, 186, 194, 194, 198, 198, 217, 217, 224, 224, 229, 229, 241, 241, 248, 248, 254, 254, 280, 280, 287, 287, 302, 302, 335, 335, 350, 350, 375, 375, 408, 408, 424, 424, 437, 437, 446, 446, 458, 458, 492, 492, 515, 515, 529, 529, 555, 555, 568, 568, 629, 629, 637, 637]}}, "density_of_states": {"bin_width_cm-1": 40, "percent_of_modes": [0, 1, 5, 7, 10, 15, 10, 8, 5, 4, 9, 7, 6, 4, 4, 4, 2]}, "mean_frequency_cm-1": 329, "mean_frequency_by_element_cm-1": {"Ca": 225, "Zn": 167, "Co": 358, "O": 403}, "debye_temperature_of_the_mean_frequency_K": 630, "widest_gap_cm-1": 0, "zero_point_energy_meV_per_atom": 61.1, "vibrational_free_energy_meV_per_atom": {"50 K": 61, "100 K": 60, "200 K": 52, "298 K": 35, "600 K": -52, "1000 K": -223}, "vibrational_entropy_J_per_K_mol_atoms": {"50 K": 0.7, "100 K": 3.9, "200 K": 12.2, "298 K": 19.4, "600 K": 34.8, "1000 K": 47.0}, "isochoric_heat_capacity_J_per_K_mol_atoms": {"50 K": 2.1, "100 K": 7.8, "200 K": 16.0, "298 K": 19.9, "600 K": 23.5, "1000 K": 24.4}, "isochoric_specific_heat_at_298_K_J_per_g_K": 0.643, "mean_on_site_force_constant_N_per_m": {"Ca": 131, "Zn": 132, "Co": 548, "O": 172}, "rms_displacement_along_one_axis_at_298_K_Å": {"Ca": 0.075, "Zn": 0.081, "Co": 0.056, "O": 0.081}, "rms_displacement_along_one_axis_at_0_K_Å": {"Ca": 0.046, "Zn": 0.043, "Co": 0.033, "O": 0.056}, "rms_displacement_by_axis_at_298_K_Å": {"Ca": {"a": 0.075, "b": 0.074, "c": 0.075}, "Zn": {"a": 0.071, "b": 0.089, "c": 0.083}, "Co": {"a": 0.055, "b": 0.057, "c": 0.055}, "O": {"a": 0.08, "b": 0.081, "c": 0.082}}}, "structure": {"cell": {"a": 8.734, "b": 9.015, "c": 6.344, "beta": 92.37}, "sites": [["Ca", "4e", 0, 0.1152, 0.25], ["Ca", "8f", 0.1832, 0.4322, 0.3848], ["Zn", "4e", 0, 0.7474, 0.25], ["Co", "4c", 0.25, 0.25, 0], ["O", "8f", 0.0677, 0.3517, 0.0486], ["O", "8f", 0.1301, 0.0852, 0.9197], ["O", "8f", 0.2294, 0.3152, 0.7141]], "relaxed_in": "r²SCAN+U (U = 2.3 eV on Co)", "starting_structure": "a guess, made by putting other elements into another crystal's structure, and relaxing or resizing it with learned potentials"}, "ground_state": {"method": "r²SCAN+U", "program": "dft", "energy_above_hull_meV_per_atom": 3, "magnetic_order": "antiferromagnetic"}, "notes_on_the_results": {"notes": ["The zone's boundary is listed only where a wave doubles the cell. The softest mode there has 46% of its kinetic energy on Zn, 26% on Ca and 19% on O. Zn moves furthest.", "The spectrum has no gap wider than 6 cm⁻¹.", "The forces are those of its calculated antiferromagnetic order at 0 K.", "Its d or f orbitals are ordered, and how its modes split depends on which of their states the search found.", "The remaining notes are on the crystal's structure and ground state.", "The crystal's relaxation began in space group R-3c with 22 atoms in the primitive cell, and didn't keep that symmetry."]}, "run_times": {"this_property": ["r²SCAN+U single point, 161 runs (spin-polarised): from 36 s (22 atoms, 128 k-points) to 3.9 min (44 atoms, 64 k-points) on 16 vCPUs (AMD EPYC), summing to 5.7 h.", "PBEsol+U single point, 4 runs (22 atoms, spin-polarised): from 14 s (24 k-points, light settings) to 29 s (36 k-points) on 4 vCPUs (AMD EPYC), summing to 81 s.", "PBEsol+U search for the lowest filling of the orbitals, 2 runs (22 atoms, 12 k-points, spin-polarised, light settings): 15 to 80 s each on 4 vCPUs (AMD EPYC).", "PBEsol+U relaxation, 2 runs (22 atoms, spin-polarised): 23 s (36 k-points, 7 steps) and 34 s (150 k-points, 2 steps) on 16 vCPUs (AMD EPYC).", "PBEsol+U single point with band energies, 2 runs (22 atoms, 150 k-points, spin-polarised): 21 s (bands at 53 k-points) and 39 s (bands at 222 k-points) on 16 vCPUs (AMD EPYC).", "PBEsol+U DFPT permittivity and Born charges with their ground state (22 atoms, 96 k-points, further k-points of its own for the field's response, spin-polarised): 6.6 min on 16 vCPUs (AMD EPYC).", "phonopy, phonon spectrum and thermal properties from given force constants (22 atoms): 21 s on 4 vCPUs (Intel Xeon).", "phonopy, phonon density of states from given force constants (22 atoms): 8 s on 4 vCPUs (Intel Xeon).", "phonopy, phonon dispersion from given force constants (22 atoms): 2 s on 4 vCPUs (Intel Xeon).", "Together these used 93 vCPU-hours."]}}